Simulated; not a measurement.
{"material": "amorphous Sr₀.₈Mg₀.₂O₁ on GaN", "family": "amorphous insulators on GaN and silicon carbide", "design": {"channel": "GaN", "host": "Sr", "guest": "Mg", "share": 0.2, "nitrogen": 0}, "what": "band alignment of amorphous Sr₀.₈Mg₀.₂O₁ on GaN(0001)", "method": "The line-up is the mean of 10 stacks in r²SCAN, and the insulator's edges are the median of 6 vibrating cells in dielectric-dependent PBE0. All were quenched with the learned potential PET-MAD. The channel's edges are HSE06's, with spin–orbit coupling. The code is our DFT code, but for the channel's lattice and spin–orbit shift and the permittivity, which are VASP's. The interfaces are abrupt, with no interlayer. A stack has a gap if r²SCAN gives it over 0.3 eV at its one k-point. The others are averaged in, and the barriers are unsound if they are the majority. VASP is version 6.6.1, in our patched build r9 for the channel, and our patched build r10 for the permittivity. Stacks and cells of the glass are tested by their structures, with limits of our own, and those that fail are left out of the means. A stack fails if no chain of bonds leads through its insulator, if it holds a molecule of N₂, or if it partly crystallised. A cell of the glass fails for either of the last two reasons, and also counts as partly crystallised if neighbouring cations' bond-order vectors q₆ overlap by over 0.5 on average. One with a bond between two anions is also run in r²SCAN on 2×2×2 k-points, and fails unless it has a gap of at least 0.5 eV there. Any that fail several tests are counted under only one. The method's own check against measurements was made without these tests. PET-MAD gives forces in two ways, as the gradient of its energy and by a quicker direct prediction, which needn't agree with it. The glass alone was quenched with the gradient. The stacks, and the glasses in the method's own check against measurements, were quenched with the direct forces. On average, the middles of the stacks' films are 85% as dense as the glass. The optical permittivity is from r²SCAN in VASP.", "check_against_measurements": {"summary": "Barriers for holes were compared with 18 photoemission values from three groups, mostly of simple oxides on GaN. A change of insulator within one group's values was 0.63 eV off, against 1.03 eV for predicting no change, but among the metal oxides alone it was hardly better than predicting no change. Barriers for electrons failed the same check (1.6 eV off, no better than no change), and oxynitrides, the interface's own dipole and the other properties are unchecked.", "properties": {"barrier for holes": {"bar": "missed, with an error in a change of 0.63 eV, where 0.5 was allowed and predicting no change gives 1.03", "least_change_taken_as_resolved": "0.65 eV"}}, "failed": {"barrier for electrons": "an error in a change of 1.63 eV, against a bar of 0.50 and 1.60 for predicting no change"}}, "known_limit": "Against 12 measured cases on GaN and SiC, ten of this method's conduction edges were within about 0.8 eV, as often high as low. MgO's was about 3 eV too low, and that of an oxide of Al and Ti 1.5 eV too high. So a change in the barrier for electrons between insulators was no better than predicting none.", "caveats": ["By our own rule, a cell is partly crystallised if its cations' strongest Bragg peak is over half a perfect crystal's. Glassy ones have 0.15 to 0.4 of it, and some lie between.", "The hybrid's gaps of these glasses can miss those of real films by about 2 eV either way. Silica's is 9.9 eV against a measured 8.9 (Afanas'ev and Stesmans, 2000), and MgO's barriers on GaN are 2.3 eV for holes and 0.1 for electrons, against a measured 1.2 and 2.8 (Supardan and colleagues, 2019)."], "percent_of_stacks_with_a_gap": 100.0, "channel_gap_ev": 3.154, "values": {"electron_barrier_ev": 1.357, "hole_barrier_ev": 0.245, "insulator_gap_ev": 4.756, "density_g_cm3": 4.184, "optical_permittivity": 3.293}, "standard_errors_of_sampling": {"electron_barrier_ev": 0.138, "hole_barrier_ev": 0.124, "insulator_gap_ev": 0.059, "density_g_cm3": 0.044, "optical_permittivity": 0.024}, "tests_of_the_structures": {"stacks": {"calculated": 10, "passed": 10}, "cells_of_the_glass": {"calculated": 6, "passed": 6}}, "definitions": "The barrier for holes is the channel's valence edge less the insulator's, and that for electrons is the insulator's conduction edge less the channel's. By our own rule, the glass's valence edge passes over one filled level for every 20 anions, which in oxides usually puts it 0.2 to 0.7 eV under the highest, and with nitrogen can put it further. Its conduction edge passes over up to as many empty levels that are spread over fewer than ten atoms.", "run_times": ["r²SCAN and HSE06 on the channel's crystal in our DFT code (4 atoms): 11 s on 16 vCPUs (Intel Xeon).", "melt and quench of the insulator on the channel with PET-MAD, 10 runs (287 atoms): 663 to 1,899 s each on 16 vCPUs (AMD EPYC, Intel Xeon).", "r²SCAN relaxation of the stack in our DFT code, 10 runs (377 atoms): 468 to 1,275 s each on 16 vCPUs (AMD EPYC, Intel Xeon).", "melt, quench and vibrations of the glass with PET-MAD, on its energy's gradient, 6 runs (110 atoms): 3,801 to 3,908 s each on 4 vCPUs (AMD EPYC).", "r²SCAN relaxation of the glass in our DFT code, 6 runs (110 atoms): 100 to 618 s each on 16 vCPUs (AMD EPYC, Intel Xeon).", "levels of the glass in our DFT code, once with HSE06 and twice with dielectric-dependent PBE0, 6 runs (110 atoms): 324 to 875 s each on 16 vCPUs (AMD EPYC, Intel Xeon)."]}